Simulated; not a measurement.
{"formula": "Hf2TeS6", "space_group": "C2/m", "property": "orbital make-up of the electronic states", "method": {"name": "r²SCAN+rVV10, with Löwdin's projections of the states", "program": "our DFT code", "known_error": "In our tests on 61 crystals, our DFT code and VASP agreed within 0.05 eV on a centre and 1 point on a share nine times in ten, but another choice of orbitals often changes a share by 10 to 60% of itself, and typically moves a centre by 0.1 eV, or by 0.3 for an early metal's d and 0.7 for a metal's p."}, "notes": ["Our DFT code projects the states on free atoms' orbitals, made orthogonal by Löwdin's method, and our own script averages over energy, so counts and shares are approximate.", "A shell's centre is the mean energy of the middle 80% of its filled states, over all its element's atoms, and its marks are the means around their 10% and 90% points. Its count includes its share of the bonds, so a formally empty shell has one too.", "Energies are from the valence-band top, and states are counted down to −17 eV. A shell may have gaps between its marks, so its centre is a mean and needn't be a level. Weight in a distant band can pull a mark far out, and the centre too.", "The shares of the highest filled and the lowest empty state are means over any states that are degenerate with them. Those within 0.3 eV can differ, since a flatter band nearby can outweigh that state.", "The rest of the states lies in shells that aren't named, such as most elements' outer s, or in no orbital, as between the atoms. Most metals' empty p shells aren't projected on, so their neighbours' counts and shares take in part of that weight.", "These states are calculated without spin–orbit coupling, which would split Hf 5d and Te 5p.", "The remaining notes are on the crystal's structure and ground state.", "The gap in r²SCAN+rVV10 is typically 20 to 30% too narrow, by our tests."], "values": {"filled_shells": {"Hf 5d": {"electrons_per_atom": 2.6, "centre_eV": null, "lower_mark_eV": null, "upper_mark_eV": -1.5}, "Te 5s": {"electrons_per_atom": 2.0, "centre_eV": -11.11, "lower_mark_eV": -15.1, "upper_mark_eV": -1.2}, "Te 5p": {"electrons_per_atom": 2.9, "centre_eV": null, "lower_mark_eV": null, "upper_mark_eV": -3.3}, "S 3p": {"electrons_per_atom": 4.6, "centre_eV": -2.55, "lower_mark_eV": -4.8, "upper_mark_eV": -0.9}}, "shares_within_0.3_eV_of_the_valence_band_top_percent": {"S 3p": 73, "Te 5s": 13, "Hf 5d": 12, "the rest": 2}, "shares_within_0.3_eV_of_the_conduction_band_bottom_percent": {"Hf 5d": 72, "S 3p": 17, "Te 5p": 1, "the rest": 10}, "shares_of_the_highest_filled_state_percent": {"S 3p": 74, "Te 5s": 15, "Hf 5d": 9, "the rest": 3}, "shares_of_the_lowest_empty_state_percent": {"Hf 5d": 74, "S 3p": 16, "the rest": 10}}, "structure": {"cell": {"a": 16.123, "b": 3.676, "c": 7.354, "beta": 102.36}, "sites": [["Hf", "4i", 0.3307, 0, 0.6625], ["Te", "2a", 0, 0, 0], ["S", "4i", 0.1673, 0, 0.0951], ["S", "4i", 0.1698, 0, 0.5785], ["S", "4i", 0.4932, 0, 0.7389]], "relaxed_in": "r²SCAN+rVV10", "starting_structure": "a calculated one from the Alexandria database"}, "ground_state": {"method": "r²SCAN+rVV10", "program": "our DFT code", "energy_above_hull_meV_per_atom": 71, "magnetic_order": "none"}, "notes_on_the_results": {"notes": ["Part of Hf 5d lies far down, among the s bands, which pull its lower mark down to −12.0 eV, and can pull its centre too, which comes out at −3.96 eV, so neither is given as a value.", "Part of Te 5p lies far down, among the s bands, which pull its lower mark down to −12.7 eV, and can pull its centre too, which comes out at −5.69 eV, so neither is given as a value."]}, "run_times": {"this_property": ["Our DFT code, r²SCAN+rVV10 single point with density of states (9 atoms, 196 k-points, 2,048-point k-mesh for the density of states): 46 s on 16 vCPUs (AMD EPYC)."]}}